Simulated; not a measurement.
{"formula": "As2Se3", "space_group": "C2/m", "property": "a dopant's or impurity's charge states, levels and formation energy", "of": {"defect": "Cl on Se's site", "site": ["Se", "4i", 0.4666, 0, 0.7111]}, "series": ["Guests on Se's site in As2Se3 (C2/m)", "Cl on Se's site in different crystals"], "results": {"r²SCAN+rVV10": {"method": {"name": "r²SCAN+rVV10 supercell at one k-point, searched from several starting structures in PBEsol, corrected for its size, and set against HSE06's band edges, with the energies of the states that are stable or nearly so from a larger supercell of 100 atoms at four k-points", "program": "VASP 6.6.1 for the supercells and the alignment of the band edges, and our DFT code for the host's permittivities, gap in HSE06 and competing phases, with our own scripts for the search, the relaxations and the size correction", "known_error": "As it's run here, 16 levels of single donors were 0.12 eV from measured ones on average, or 39% of their mean depth. It gave no value for 4 more, which may be the harder ones. For impurities of all sorts it missed our pass mark in Ge, since it lacked over a fifth of the levels and it often mistook the change from one guest to another: 29 levels were 24% of the gap off on average, and mostly too high. The tests of the method as it's run here weren't blind: the calculation, and our rules for which values count, were refined after results on those cases had been seen, though nothing was fitted to them. With earlier builds and no larger supercell, a blind test missed our pass mark on 20 donors, whose depths were 0.15 eV from measured ones on average (75% of the mean depth). Formation energies were checked only for 8 interstitial 3d metals in Si, and were 0.43 eV (16%) from measured ones on average, and mostly too low.", "formation_energies": "They are VASP's, all lowered by 0.03 eV, which is our DFT code's difference from it on single points at a charge of +1, each with its own elements. That is because VASP's PAW files here are lighter."}, "values": {"host_band_gap_in_HSE06_eV": 1.06, "stable_charges": [1, -1], "transition_levels": [{"charges": "+1/-1", "above_valence_band_eV": 0.75, "below_conduction_band_eV": 0.31}], "formation_energy_with_fermi_level_at_valence_band_top_eV": {"+1": -0.15, "0": 0.85, "-1": 1.35}, "formation_energy_with_fermi_level_in_mid_gap_eV": 0.38, "growth_for_these_energies": {"favours_the_defect": "most", "chemical_potentials_from_elements_at_0_K_eV": {"Cl": -1.2, "Se": -0.2}, "in_equilibrium_with": ["elemental As", "Cl₂ gas at 1000 K and 1 bar"]}}, "bader_charges": {"method": "Bader's partition of r²SCAN+rVV10's density in our DFT code, on VASP's structures and spins, in units of e. They are usually much smaller than formal charges.", "by_the_cell's_charge": {"+1": {"guest": -0.56, "atom_that_it_replaces": -0.37, "nearest_neighbours": [{"element": "As", "count": 3, "mean_charge": 0.67, "in_the_perfect_crystal": 0.58}]}, "−1": {"guest": -0.54, "atom_that_it_replaces": -0.37, "nearest_neighbours": [{"element": "As", "count": 1, "mean_charge": 0.71, "in_the_perfect_crystal": 0.54}]}}}, "second_code": {"method": "Our DFT code repeated the stable states in r²SCAN+rVV10 as single points on VASP's structures and spins, with its own PAW files and its own energies of the elements. It then searched each for a lower electronic state, with the spin free and the atoms held. The structures, the band edges, any change in a larger supercell and any hydrogen-like estimate are taken from the first calculation, so those aren't checked.", "levels_above_valence_band": {"(+1/−1)": {"VASP_eV": 0.75, "dft_eV": 0.75, "difference_as_percent_of_the_gap": -0.1}}, "formation_energy_from_the_elements_in_mid_gap": {"VASP_eV": -0.59, "dft_eV": -0.62, "difference_as_percent": -4.4}, "search_by_charge": {"+1": "It found no state more than 0.05 eV lower.", "−1": "It found no state more than 0.05 eV lower."}}}, "HSE06": {"method": {"name": "HSE06 supercell at one k-point, with the atoms relaxed from where r²SCAN+rVV10 left them after a search in PBEsol, and also from where the other hybrid did, and corrected for its size, with r²SCAN+rVV10's changes of energy in a larger supercell of 100 atoms at four k-points", "program": "Our DFT code, after the semilocal runs in VASP 6.6.1, with our own scripts for the search, the relaxations and the size correction", "known_error": "As it's run here, 19 levels of single donors were 0.10 eV from measured ones on average, or 32% of their mean depth. It gave no value for 1 more, which may be the harder ones. For impurities of all sorts it missed our pass mark in Ge, since it lacked over a fifth of the levels and it often mistook the change from one guest to another: 30 levels were 24% of the gap off on average, and mostly too high. The tests of the method as it's run here weren't blind: the calculation, and our rules for which values count, were refined after results on those cases had been seen, though nothing was fitted to them. With an earlier build of VASP, no larger supercell and the atoms held, a blind test missed our pass mark on 20 donors, whose depths were 0.13 eV from measured ones on average (59% of the mean depth)."}, "values": {"host_band_gap_eV": 1.02, "stable_charges": [1, -1], "transition_levels": [{"charges": "+1/-1", "above_valence_band_eV": 0.82, "below_conduction_band_eV": 0.2}]}}, "DD-RSH-CAM": {"method": {"name": "DD-RSH-CAM supercell at one k-point, with the atoms relaxed from where r²SCAN+rVV10 left them after a search in PBEsol, and also from where the other hybrid did, and corrected for its size, with r²SCAN+rVV10's changes of energy in a larger supercell of 100 atoms at four k-points", "program": "Our DFT code, after the semilocal runs in VASP 6.6.1, with our own scripts for the search, the relaxations and the size correction", "known_error": "As it's run here, 20 levels of single donors were 0.15 eV from measured ones on average, or 50% of their mean depth, and mostly too deep. For impurities of all sorts it missed our pass mark in Ge, since it lacked over a fifth of the levels and it often mistook the change from one guest to another: 30 levels were 23% of the gap off on average, and mostly too high. The tests of the method as it's run here weren't blind: the calculation, and our rules for which values count, were refined after results on those cases had been seen, though nothing was fitted to them. With an earlier build of VASP, no larger supercell and the atoms held, a blind test missed our pass mark on 17 donors, whose depths were 0.19 eV from measured ones on average (79% of the mean depth)."}, "values": {"host_band_gap_eV": 0.94, "stable_charges": [1, -1], "transition_levels": [{"charges": "+1/-1", "above_valence_band_eV": 0.76, "below_conduction_band_eV": 0.17}]}}}, "agreement": "The functionals r²SCAN+rVV10, HSE06 and DD-RSH-CAM agree that this defect can turn positive (a donor level) or negative (an acceptor level), and that it is stable at a charge of +1 and −1. A level counts here however deep it is, and needn't dope the crystal. The one level that can be compared is (+1/−1): r²SCAN+rVV10, HSE06 and DD-RSH-CAM put it 71%, 80% and 81% of the way up their gaps, and differ by 10% of the gap. These results aren't independent: the hybrids start from r²SCAN+rVV10's structures and spins, or from each other's, and try no other charge, and r²SCAN+rVV10 takes HSE06's band edges.", "formation_energy_from_the_elements_in_mid_gap": {"about": "The guest comes from its element at 0 K, and any atom that it replaces returns to its own, so no compound limits their chemical potentials. The Fermi level is in the middle of HSE06's gap, and each method has its own lowest charge there. The elements have r²SCAN's structures and magnetic orders in each method, but for weak moments and moves worth under 0.05 eV, and any change that r²SCAN found in a larger supercell is added in each. Unless it's noted otherwise, the r²SCAN and rev-vdW-DF2 values are VASP's, shifted by our DFT code's difference from it on single points in r²SCAN. The HSE06 value comes from the same code and supercells as its levels, with no dispersion forces. The rev-vdW-DF2 value comes from single points in VASP on r²SCAN's structures and spins, at each charge within 0.5 eV of the lowest in r²SCAN. HSE06's and rev-vdW-DF2's formation energies haven't been checked against measurements.", "r²SCAN+rVV10": {"program": "VASP, shifted towards our DFT code", "charge": 1, "energy_eV": -0.62}, "HSE06": {"program": "our DFT code", "charge": 1, "energy_eV": -0.64, "by_charge_with_fermi_level_at_valence_band_top_eV": {"+1": -1.15, "−1": 0.49}}, "rev-vdW-DF2": {"program": "VASP, shifted towards our DFT code", "charge": 1, "energy_eV": -0.73}, "agreement": {"on_the_sign": "they agree", "spread_eV": 0.11, "spread_as_percent_of_the_mean_size": 17}}, "explaining_quantities": {"about": "These are for the first supercell, and the charges that came out stable, except those whose energy is only an estimate. Each functional relaxes from the last one's structure, and stops once it's predicted to gain under 8 meV more (16 in r²SCAN, after its first step), so distances may be a few hundredths of an Å off its own minimum, or still the last one's. One k-point can split bonds that should be equal, by as much as 6% for a soft centre in a narrow gap, and so a splitting of that size doesn't show a real distortion. A guest's move off its site may be false too. Orbitals are Kohn–Sham ones at the supercell's one k-point, which misses the band edges, and count from that functional's own valence-band top with no correction for the cell's charge, so they aren't transition levels. The nearest atoms needn't all be bonded.", "host_band_edges_on_r²SCAN+rVV10's_structure_with_the_mean_potentials_aligned": {"r²SCAN+rVV10": {"valence_band_top_eV": 0.0, "conduction_band_bottom_eV": 0.74}, "HSE06": {"valence_band_top_eV": -0.15, "conduction_band_bottom_eV": 0.91}}, "host_static_permittivity_in_r²SCAN_principal_values": [13.2, 77.5, 100.7], "r²SCAN+rVV10": {"moments_and_shares": "within VASP's atomic spheres", "nearest_atoms_of_the_replaced_atom_Å": {"As": [2.51, 2.51, 2.83]}, "by_charge": {"+1": {"nearest_atoms_Å": {"As": [2.72, 2.85, 2.93]}, "guest_off_its_site_Å": 0.25, "largest_move_of_a_host_atom_Å": 0.5, "the_cell's_moment_μB": 0, "highest_filled_orbital": {"eV": -0.15, "percent_on_the_guest": 0}, "lowest_empty_orbital": {"eV": 1.07, "percent_on_the_guest": 3}}, "-1": {"nearest_atoms_Å": {"As": [2.35, 3.05, 3.34]}, "guest_off_its_site_Å": 0.49, "largest_move_of_a_host_atom_Å": 0.69, "the_cell's_moment_μB": 0, "highest_filled_orbital": {"eV": -0.09, "percent_on_the_guest": 0}, "lowest_empty_orbital": {"eV": 1.08, "percent_on_the_guest": 1}}}}, "HSE06": {"moments_and_shares": "Hirshfeld's and Voronoi's, in our DFT code", "nearest_atoms_of_the_replaced_atom_Å": {"As": [2.49, 2.49, 2.83]}, "by_charge": {"+1": {"nearest_atoms_Å": {"As": [2.36, 3.12, 3.24]}, "guest_off_its_site_Å": 0.18, "largest_move_of_a_host_atom_Å": 0.62, "the_cell's_moment_μB": 0, "highest_filled_orbital": {"eV": -0.18, "percent_on_the_guest": 1}, "lowest_empty_orbital": {"eV": 1.42, "percent_on_the_guest": 1}}, "-1": {"nearest_atoms_Å": {"As": [2.32, 3.07], "Se": [3.34]}, "guest_off_its_site_Å": 0.54, "largest_move_of_a_host_atom_Å": 0.68, "the_cell's_moment_μB": 0, "highest_filled_orbital": {"eV": -0.14, "percent_on_the_guest": 0}, "lowest_empty_orbital": {"eV": 1.42, "percent_on_the_guest": 1}}}}, "DD-RSH-CAM": {"moments_and_shares": "Hirshfeld's and Voronoi's, in our DFT code", "nearest_atoms_of_the_replaced_atom_Å": {"As": [2.5, 2.5, 2.82]}, "by_charge": {"+1": {"nearest_atoms_Å": {"As": [2.36, 3.13, 3.22]}, "guest_off_its_site_Å": 0.17, "largest_move_of_a_host_atom_Å": 0.61, "the_cell's_moment_μB": 0, "highest_filled_orbital": {"eV": -0.17, "percent_on_the_guest": 1}, "lowest_empty_orbital": {"eV": 1.32, "percent_on_the_guest": 1}}, "-1": {"nearest_atoms_Å": {"As": [2.32, 3.05], "Se": [3.34]}, "guest_off_its_site_Å": 0.53, "largest_move_of_a_host_atom_Å": 0.68, "the_cell's_moment_μB": 0, "highest_filled_orbital": {"eV": -0.11, "percent_on_the_guest": 0}, "lowest_empty_orbital": {"eV": 1.35, "percent_on_the_guest": 1}}}}}, "structure": {"host": {"relaxed_in": "r²SCAN+rVV10", "relaxed_by": "our DFT code", "cell": {"a": 13.681, "b": 3.733, "c": 9.505, "beta": 94.74}, "sites": [["As", "4i", 0.1153, 0, 0.4327], ["As", "4i", 0.2954, 0, 0.8623], ["Se", "4i", 0.131, 0, 0.966], ["Se", "4i", 0.2728, 0, 0.3345], ["Se", "4i", 0.4666, 0, 0.7111]], "starting_structure": "a measured one from the Crystallography Open Database"}, "defect_in_r²SCAN+rVV10": {"supercell_vectors_Å": [[-0.808, 0.0, 9.471], [6.841, -9.333, 0.016], [6.841, 9.333, 0.016]], "the_16_nearest_atoms_from_the_guest_by_charge_Å": {"+1": [["As", -1.21, -1.98, -1.43], ["As", -2.37, 0.08, 1.6], ["As", -1.24, 2.21, -1.48], ["Se", 3.63, 0.09, -0.23], ["Se", -0.06, -3.66, 0.07], ["Se", -3.29, -1.79, -0.25], ["As", 2.27, -1.77, -2.43], ["Se", 2.03, -1.79, 2.65], ["As", 2.26, 1.94, -2.43], ["Se", -3.29, 1.98, -0.26], ["Se", -0.06, 3.85, 0.05], ["Se", 2.03, 1.97, 2.65], ["Se", -1.56, -1.81, 3.22], ["Se", 1.28, 0.08, -3.81], ["Se", -1.55, 1.98, 3.21], ["Se", -2.34, 0.09, -3.34]], "-1": [["As", -1.16, 1.58, -1.3], ["As", -2.54, -0.46, 1.62], ["As", -0.95, -2.95, -1.23], ["Se", -0.19, 3.37, 0.11], ["Se", 1.87, 1.42, 2.52], ["As", 2.08, 1.48, -2.53], ["Se", 3.56, -0.38, -0.37], ["Se", -3.34, 1.38, -0.33], ["Se", 1.84, -2.27, 2.61], ["Se", -3.12, -2.38, -0.32], ["As", 2.16, -2.24, -2.44], ["Se", 1.1, -0.39, -3.81], ["Se", -1.76, 1.5, 3.25], ["Se", 0.11, -4.15, 0.63], ["Se", -2.54, -0.49, -3.41], ["Se", -1.78, -2.32, 3.32]]}}}, "notes": {"on all the methods": ["Charges from +1 to −1 were calculated, in a supercell of 50 atoms whose images lie 9.5 Å apart. There, at one mean-value k-point, away from Γ, VASP relaxed 64 defect structures with PBEsol, and then, with r²SCAN+rVV10, the best at each charge that the defect held. A relaxation stops, often at its first step in the second functional, once it is predicted to gain under 4 meV more in the first or 8 meV in the second (16 after its first step), and that gain is counted. One that runs out of steps may have up to 50 meV left. The size correction (after Kumagai and Oba) uses a static permittivity of 13 to 101 by axis. Of the structures in PBEsol, 28 began from random distortions on the reported site, at charges of +1, 0 and −1, and eleven of these came to no usable end. Where PBEsol left other forms near the best there, the lowest few were relaxed in r²SCAN+rVV10 too. Last, three in PBEsol began from the best structure of a nearby charge. That stage found no clearly lower state that is counted. Since the first supercell's size can decide between close structures, two more of them, at charges of +1 and −1, were relaxed in r²SCAN+rVV10 in a larger one too. No clearly lower state came of that. Each of three sites of Se had its own search through the charges. The numbers here are for the site Se3, on which the defect costs least in r²SCAN+rVV10, to within 0.05 eV, at a charge of −1.", "The levels on the other sites are only for information, and are from r²SCAN+rVV10's energies in the first supercell, counted from HSE06's valence-band top. On Se1 it costs 0.09 eV less in mid-gap, and has (+1/−1) at 0.98 eV. On Se2 it costs 0.07 eV more in mid-gap, and has (+1/−1) at 0.61 eV.", "Only the nearest neighbours are listed, so longer bonds may be left out.", "An element's sites are numbered in the order in which the structure lists them.", "Every value leaves out spin–orbit coupling, which in r²SCAN+rVV10 hardly changes the host's gap.", "The host was relaxed with its symmetry kept. On a coarser k-mesh that both codes took, VASP's gap with the supercell's PAW files differs from our DFT code's in HSE06 by −0.013 eV (−1.2%), and in DD-RSH-CAM by +0.009 eV (+0.9%).", "DD-RSH-CAM's share of exact exchange comes from the electronic permittivity in r²SCAN, and wasn't made self-consistent. Fitted to the screening in the random-phase approximation on r²SCAN's bands, its inverse range is 1.22 Å⁻¹.", "The search can still miss a lower structure. In 91 settled defects of a random sample, twelve further random starting structures at each charge that they held lowered the least energy at some Fermi level by over 0.1 eV in 11, in r²SCAN's first supercell. The median of those falls was 0.4 eV (17% of the gap), and the largest 1.9 eV. Counting unstable charges too, 27 of 424 states fell by over 0.1 eV. This record's values include no such further random structures.", "To scale any error here, 0.1 eV is 9.4% of this crystal's gap in HSE06. The tests and other runs of ours that the methods' notes cite mostly used earlier builds of the programs."], "on r²SCAN+rVV10": ["Aligned by the mean electrostatic potential, HSE06's valence-band top lies 0.15 eV below r²SCAN+rVV10's, and its conduction-band bottom 0.17 eV above r²SCAN+rVV10's, whose gap is 0.74 eV with the supercell's settings. Unless it is said below, a deep level stays put while those edges move, so its depth changes by that edge's shift.", "With r²SCAN+rVV10, VASP also relaxed the states that are stable or nearly so in a larger supercell, of 100 atoms whose images lie 13.7 Å apart, and corrected them likewise. That changed their energies by +0.03 eV at +1, +0.06 eV at 0 and +0.18 eV at −1. In that cell they and the perfect crystal were last relaxed with four k-points in place of one, which by itself changed their energies by up to 0.02 eV. The results include those changes, while the structures and the relaxation that follows a capture are the first cell's. Any other charge takes the change of the nearest one that was repeated. Counting from the valence-band top, the first cell alone gave (+1/−1) at 0.67 eV.", "The level (+1/−1) takes more than one electron at once (negative U), and there the charge 0 lies 0.26 eV higher.", "At a charge of +1, it has 3 As at 2.72 to 2.93 Å, where Se had 3 As at 2.52 to 2.85 Å. At a charge of −1, it has 1 As at 2.35 Å, where Se had 3 As at 2.52 to 2.85 Å (of which 2 As are now 3.05 to 3.34 Å away), and lies 0.5 Å off the site.", "At a charge of 0 the defect can capture an electron from the conduction-band bottom, which frees 0.57 eV. Its luminescence isn't settled, since with the atoms held the charge of −1 didn't stay on the defect, so these numbers are only for information. The atoms then move, by 10.2 amu^½ Å in mass-weighted distance, and give 0.70 eV to phonons, which is more than that, so it gives off no light. Of that relaxation, 0.08 eV is the correction for the cell's size, mostly for the ions' polarisation beyond it. The motion and its forces are only those within the cell. By the forces that set off that motion, the phonons' mean energy is 8 meV, and so the Huang–Rhys factor is 83. The two states' parabolas cross 0.01 eV up, which is the classical barrier to capture without light. Any error in HSE06's gap passes into these energies. This capture is at the level (0/−1), 0.49 eV above the valence-band top and 0.57 eV below the conduction-band bottom. That isn't among the levels above, since the state at a charge of 0 misses being stable by 0.26 eV where it comes nearest. In that state, with one unpaired electron and 47% of the atoms' spin on one As, it has 2 As at 2.36 to 3.01 Å, where Se had 3 As at 2.52 to 2.85 Å (of which 1 As is now 3.22 Å away), and lies 0.6 Å off the site.", "Cl₂ is taken as no richer than at 1000 K and 1 bar, and all else is at 0 K. With the Fermi level less than 0.15 eV above the valence-band top its energy is below zero, so it would form until it had pushed the Fermi level back.", "The chemical potentials rest on energies at 0 K in r²SCAN+rVV10, by our DFT code, of the elements, the host and any competing phases, each relaxed within its symmetry and searched for lower magnetic states in small cells. Those phases were picked from lists of known and predicted crystals by earlier calculations and learned potentials' estimates, so one may have been missed. Unmeasured cells that seem to be only the host with a little of the guest weren't counted.", "By these energies, which may misrank them, this crystal lies at least 14 meV per atom above another form of its formula. Competing phases that are at least four fifths that formula were raised by as much for that part of their atoms, or that difference would count many times over."], "on HSE06": ["Our DFT code then relaxed the perfect cell and four of the defect's structures in HSE06, on the same lattice but without dispersion forces. The perfect cell's atoms moved by up to 0.03 Å, which gained 0.09 eV, and the defect's structures were given the same moves beforehand. The valence-band top and the gap of 1.02 eV are HSE06's by our DFT code for the crystal's own cell, whose atoms were relaxed likewise, but on a k-mesh and with its symmetry kept. That narrowed the gap by 0.04 eV.", "At each structure's end our DFT code searched for a lower electronic state, with the net spin free. The atoms were held in that search, so it can miss a state that is lower only once they have moved. For the states that count it found none more than 0.03 eV lower.", "At a charge of +1 the defect was also relaxed from the structure and spin that it has in DD-RSH-CAM, which gave no clearly lower state that it holds tightly.", "With r²SCAN+rVV10, VASP also relaxed the states that are stable or nearly so in a larger supercell, of 100 atoms whose images lie 13.7 Å apart, and corrected them likewise. That changed their energies by +0.03 eV at +1, +0.06 eV at 0 and +0.18 eV at −1. In that cell they and the perfect crystal were last relaxed with four k-points in place of one, which by itself changed their energies by up to 0.02 eV. HSE06 wasn't run in that cell, and its energies at those charges are given the same changes. Any other charge takes the change of the nearest one that was repeated.", "As the Fermi level rises through the gap, the defect's charge goes from +1 to −1. (+1/−1) lies 0.82 eV above the valence-band top and 0.20 eV below the conduction-band bottom. It takes more than one electron at once (negative U), and there the charge 0 lies 0.20 eV higher by a hydrogen-like estimate.", "Counting from the valence-band top, the study from r²SCAN+rVV10's energies, in HSE06's gap of 1.06 eV on r²SCAN's structure, has (+1/−1) at 0.75 eV.", "At a charge of +1, it has 1 As at 2.36 Å, where Se had 3 As at 2.51 to 2.85 Å (of which 2 As are now 3.12 to 3.24 Å away). At a charge of −1, it has 1 As at 2.32 Å, where Se had 3 As at 2.51 to 2.85 Å (of which 2 As are now 3.07 to 3.36 Å away), and lies 0.5 Å off the site.", "The defect's own relaxation in HSE06 gained 0.16 eV at +1, 0.02 eV at 0 and 0.05 eV at −1."], "on DD-RSH-CAM": ["Our DFT code then relaxed the perfect cell and four of the defect's structures in DD-RSH-CAM, on the same lattice but without dispersion forces. The perfect cell's atoms moved by up to 0.02 Å, which gained 0.05 eV, and the defect's structures were given the same moves beforehand. The valence-band top and the gap of 0.94 eV are DD-RSH-CAM's by our DFT code for the crystal's own cell, whose atoms were relaxed likewise, but on a k-mesh and with its symmetry kept. That narrowed the gap by 0.02 eV. DD-RSH-CAM's share of exact exchange falls from 100% at short range to 6% at long range, which is the inverse of the crystal's electronic permittivity, and is half way between at 0.4 Å.", "At each structure's end our DFT code searched for a lower electronic state, with the net spin free. The atoms were held in that search, so it can miss a state that is lower only once they have moved. For the states that count it found none more than 0.03 eV lower.", "At a charge of +1 the defect was also relaxed from the structure and spin that it has in HSE06, which gave the state that counts, whose gain on relaxing is from there.", "With r²SCAN+rVV10, VASP also relaxed the states that are stable or nearly so in a larger supercell, of 100 atoms whose images lie 13.7 Å apart, and corrected them likewise. That changed their energies by +0.03 eV at +1, +0.06 eV at 0 and +0.18 eV at −1. In that cell they and the perfect crystal were last relaxed with four k-points in place of one, which by itself changed their energies by up to 0.02 eV. DD-RSH-CAM wasn't run in that cell, and its energies at those charges are given the same changes. Any other charge takes the change of the nearest one that was repeated.", "As the Fermi level rises through the gap, the defect's charge goes from +1 to −1. (+1/−1) lies 0.76 eV above the valence-band top and 0.17 eV below the conduction-band bottom. It takes more than one electron at once (negative U), and there the charge 0 lies 0.17 eV higher by a hydrogen-like estimate.", "Counting from the valence-band top, the study from r²SCAN+rVV10's energies, in HSE06's gap of 1.1 eV, has (+1/−1) at 0.75 eV. That puts (+1/−1) 0.31 eV below HSE06's conduction-band bottom.", "At a charge of +1, it has 1 As at 2.36 Å, where Se had 3 As at 2.51 to 2.84 Å (of which 2 As are now 3.13 to 3.22 Å away). At a charge of −1, it has 1 As at 2.32 Å, where Se had 3 As at 2.51 to 2.84 Å (of which 2 As are now 3.05 to 3.35 Å away), and lies 0.5 Å off the site.", "The defect's own relaxation in DD-RSH-CAM gained 0.02 eV at +1, 0.02 eV at 0 and 0.03 eV at −1."]}, "run_times": ["HSE06 single point, with a search for lower states, in our DFT code (50 atoms): 370 s on 8 vCPUs (Intel Xeon).", "HSE06 relaxation, with a search for lower states, in our DFT code, 6 runs (50 atoms): 456 to 2,393 s each on 8 vCPUs (AMD EPYC, Intel Xeon).", "HSE06 band edges of the host in our DFT code, 2 runs (10 atoms): 39 to 59 s each on 16 vCPUs (AMD EPYC).", "HSE06 relaxation of the host's own cell in our DFT code (10 atoms): 69 s on 8 vCPUs (AMD EPYC).", "DD-RSH-CAM single point, with a search for lower states, in our DFT code (50 atoms): 343 s on 8 vCPUs (AMD EPYC).", "DD-RSH-CAM relaxation, with a search for lower states, in our DFT code, 5 runs (50 atoms): 354 to 1,802 s each on 8 vCPUs (Intel Xeon).", "DD-RSH-CAM band edges of the host in our DFT code, 2 runs (10 atoms): 50 to 63 s each on 16 vCPUs (AMD EPYC).", "DD-RSH-CAM relaxation of the host's own cell in our DFT code (10 atoms): 66 s on 8 vCPUs (AMD EPYC).", "HSE06 single point of a reference in our DFT code, 2 runs (2 to 3 atoms): 5 to 19 s each on 8 vCPUs (AMD EPYC).", "r²SCAN+rVV10 single point, with a search for lower states, in our DFT code, 3 runs (50 atoms): 38 to 170 s each on 8 vCPUs (AMD EPYC, Intel Xeon).", "r²SCAN+rVV10 single point of a reference in our DFT code, 2 runs (2 to 3 atoms): 3 to 4 s each on 8 vCPUs (AMD EPYC)."]}